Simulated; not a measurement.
{"formula": "C14H14Cl2Sn", "space_group": "C2/c", "property": "electric field gradients and quadrupole couplings", "method": {"name": "r²SCAN+rVV10", "program": "dft", "known_error": "In our tests on 74 crystals, 83 quadrupole couplings of various elements lay typically 10% from the measured ones, and within 25% four times in five, though small ones can be far off."}, "notes": ["The gradients are for atoms at rest. Vzz is the tensor's principal value of largest size. A coupling is the size of eQVzz/h, for the isotope's tabulated quadrupole moment Q (Stone, IAEA, INDC(NDS)-0833, 2021). A site's number counts its element's sites in the structure's order.", "Spin–orbit coupling is left out, which can move the gradients at and beside Sn. In our tests it moved some heavy elements' by next to nothing, and Bi's in Bi₂Se₃ by over half.", "Our tests had no ²H. Where water or a CH₃, NH₃ or NH₄ group turns, a measured coupling is an average, and can be far smaller.", "The remaining notes are on the crystal's structure and ground state.", "In a crystal of molecules, the gap in r²SCAN+rVV10 was typically 35 to 45% narrower than by G₀W₀ in our tests."], "structure": {"cell": {"a": 23.567, "b": 4.702, "c": 11.995, "beta": 92.78}, "sites": [["Sn", "4e", 0, 0.0219, 0.25], ["C", "8f", 0.08, 0.1805, 0.3216], ["C", "8f", 0.1216, 0.0487, 0.848], ["C", "8f", 0.1252, 0.1747, 0.9538], ["C", "8f", 0.1593, 0.1389, 0.7687], ["C", "8f", 0.1659, 0.3808, 0.9802], ["C", "8f", 0.1998, 0.3462, 0.7949], ["C", "8f", 0.2034, 0.4668, 0.9009], ["H", "8f", 0.0676, 0.2963, 0.3952], ["H", "8f", 0.0945, 0.3314, 0.2601], ["H", "8f", 0.0958, 0.1077, 0.0155], ["H", "8f", 0.1572, 0.0426, 0.6862], ["H", "8f", 0.1679, 0.4753, 0.0629], ["H", "8f", 0.229, 0.4131, 0.733], ["H", "8f", 0.2352, 0.3721, 0.4211], ["Cl", "8f", 0.0287, 0.3136, 0.6128]], "relaxed_in": "r²SCAN+rVV10", "starting_structure": "a measured one from the Crystallography Open Database"}, "values": {"sites": {"Sn": {"Vzz_1e21_V_per_m2": -39.4, "asymmetry": 0.29}, "C1": {"Vzz_1e21_V_per_m2": 1.73, "asymmetry": 0.47}, "C2": {"Vzz_1e21_V_per_m2": 2.71, "asymmetry": 0.49}, "C3": {"Vzz_1e21_V_per_m2": 2.75, "asymmetry": 0.16}, "C4": {"Vzz_1e21_V_per_m2": 2.62, "asymmetry": 0.25}, "C5": {"Vzz_1e21_V_per_m2": 2.94, "asymmetry": 0.17}, "C6": {"Vzz_1e21_V_per_m2": 2.96, "asymmetry": 0.12}, "C7": {"Vzz_1e21_V_per_m2": 2.78, "asymmetry": 0.21}, "H1": {"Vzz_1e21_V_per_m2": 2.77, "asymmetry": 0.04, "isotope": "2H", "quadrupole_coupling_size_MHz": 0.192, "highest_NQR_line_MHz": 0.146}, "H2": {"Vzz_1e21_V_per_m2": 2.77, "asymmetry": 0.04, "isotope": "2H", "quadrupole_coupling_size_MHz": 0.192, "highest_NQR_line_MHz": 0.146}, "H3": {"Vzz_1e21_V_per_m2": 2.85, "asymmetry": 0.07, "isotope": "2H", "quadrupole_coupling_size_MHz": 0.197, "highest_NQR_line_MHz": 0.151}, "H4": {"Vzz_1e21_V_per_m2": 2.85, "asymmetry": 0.08, "isotope": "2H", "quadrupole_coupling_size_MHz": 0.197, "highest_NQR_line_MHz": 0.151}, "H5": {"Vzz_1e21_V_per_m2": 2.88, "asymmetry": 0.07, "isotope": "2H", "quadrupole_coupling_size_MHz": 0.199, "highest_NQR_line_MHz": 0.153}, "H6": {"Vzz_1e21_V_per_m2": 2.86, "asymmetry": 0.06, "isotope": "2H", "quadrupole_coupling_size_MHz": 0.197, "highest_NQR_line_MHz": 0.151}, "H7": {"Vzz_1e21_V_per_m2": 2.92, "asymmetry": 0.07, "isotope": "2H", "quadrupole_coupling_size_MHz": 0.202, "highest_NQR_line_MHz": 0.155}, "Cl": {"Vzz_1e21_V_per_m2": 16.0, "asymmetry": 0.22, "Vzz_axis": "towards a neighbouring Sn", "isotope": "35Cl", "quadrupole_coupling_size_MHz": 31.7, "highest_NQR_line_MHz": 16.0}}}, "ground_state": {"method": "r²SCAN+rVV10", "program": "dft", "energy_above_hull_meV_per_atom": 138, "magnetic_order": "none"}, "notes_on_the_results": {"notes": ["By Löwdin's projections, Cl's p orbital along the axis of Vzz holds 1.63 electrons, and the two across it 1.93 each on average. These counts move charge from anions to cations, so they compare only between sites with like neighbours, and to about 0.03 electron. In our tests such counts followed large changes of a gradient, but not always those of about 10%."]}, "run_times": {"this_property": ["r²SCAN+rVV10 single point with electric field gradients (62 atoms, 80 k-points): 19 s on 16 vCPUs (AMD EPYC).", "r²SCAN+rVV10 single point (62 atoms, 80 k-points): 33 s on 16 vCPUs (AMD EPYC).", "Together these used 14 vCPU-minutes."]}}